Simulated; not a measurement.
{"formula": "K3VO2S2", "space_group": "P2_1/c", "property": "band gap under pressure", "method": {"name": "r²SCAN, from cells of slightly less and more volume with the shape and atoms relaxed, at 0 K", "program": "dft", "known_error": "In our tests of r²SCAN on nine mostly stiff crystals without moments, the gap's dE/d ln V was on average 1.0 eV from the measured one and its dE/dP 7 meV per GPa, though a soft crystal's error per GPa can be many times that."}, "notes": ["The remaining notes are on the crystal's structure and ground state.", "In a chromate or an alkali metal's vanadate, the gap in r²SCAN can be too wide, as four were by 15 to 23% in our tests."], "caution": "Some of these results are doubtful; see the notes after them.", "values": {"gap_slope_with_pressure_meV_per_GPa": 8.8, "gap_slope_with_log_volume_eV": -0.19, "least_direct_gap_slope_with_log_volume_eV": -0.19, "hydrostatic_bulk_modulus_GPa": 21.7}, "structure": {"cell": {"a": 10.552, "b": 7.33, "c": 11.571, "beta": 121.72}, "sites": [["K", "4e", 0.017, 0.1358, 0.3429], ["K", "4e", 0.2698, 0.2188, 0.2105], ["K", "4e", 0.4381, 0.7392, 0.3814], ["V", "4e", 0.1917, 0.7014, 0.5267], ["O", "4e", 0.0237, 0.7167, 0.9137], ["O", "4e", 0.1941, 0.6338, 0.6647], ["S", "4e", 0.2496, 0.0329, 0.9419], ["S", "4e", 0.3575, 0.5757, 0.0877]], "relaxed_in": "r²SCAN", "starting_structure": "a calculated one from the Materials Project"}, "ground_state": {"method": "r²SCAN", "program": "dft", "energy_above_hull_meV_per_atom": 0, "band_gap_eV": 2.64, "magnetic_order": "none"}, "notes_on_the_results": {"notes": ["With 2% less and more volume (steps of 0.02 in ln V), and the shape and atoms relaxed, the pressure changes by +0.45 and −0.42 GPa, which is a bulk modulus of 21.7 GPa. Each 1% of volume changes a by 0.44%, b by 0.20% and c by 0.47%, and the angles too.", "The r²SCAN gap changes by +3 meV when squeezed and by −4 meV when stretched, so dE/d ln V is −0.19 eV and dE/dP is 8.8 meV per GPa.", "The gap stays direct, so the least direct gap has nearly the same slope.", "A slope of under 1 eV in the volume is within the method's error, so even its sign is unsure."]}, "run_times": {"this_property": ["r²SCAN relaxation in a fixed cell, 9 runs (32 atoms, 60 k-points): from 19 s (3 steps) to 83 s (5 steps) on 16 vCPUs, summing to 7.1 min.", "r²SCAN single point with band energies, 3 runs (32 atoms, 18 k-points, bands at 32 k-points): 9 to 33 s each on 16 vCPUs, summing to 52 s.", "Together these used 2.1 vCPU-hours."]}}